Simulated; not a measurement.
{"formula": "SiO2", "space_group": "P6_222", "property": "orbital make-up of the electronic states", "method": {"name": "r²SCAN, with Löwdin's projections of the states", "program": "our DFT code", "known_error": "In our tests on 61 crystals, our DFT code and VASP agreed within 0.05 eV on a centre and 1 point on a share nine times in ten, but another choice of orbitals often changes a share by 10 to 60% of itself, and typically moves a centre by 0.1 eV, or by 0.3 for an early metal's d and 0.7 for a metal's p."}, "notes": ["Our DFT code projects the states on free atoms' orbitals, made orthogonal by Löwdin's method, and our own script averages over energy, so counts and shares are approximate.", "A shell's centre is the mean energy of the middle 80% of its filled states, over all its element's atoms, and its marks are the means around their 10% and 90% points. Its count includes its share of the bonds, so a formally empty shell has one too.", "What a shell has below the lowest energy that is counted, as in the 2s bands of N, O and F, is left out, so its count can be short.", "Energies are from the valence-band top, and states are counted down to −12 eV. A shell may have gaps between its marks, so its centre is a mean and needn't be a level. Weight in a distant band can pull a mark far out, and the centre too.", "The shares of the highest filled and the lowest empty state are means over any states that are degenerate with them. Those within 0.3 eV can differ, since a flatter band nearby can outweigh that state.", "The remaining notes are on the crystal's structure and ground state.", "A real form can lie above another if it is made at high pressure or temperature. DFT can also misrank two forms, as r²SCAN puts rutile above anatase, and hcp Co above bcc.", "The gap in r²SCAN is typically 20 to 30% too narrow, by our tests."], "caution": "Some of these results are doubtful; see the notes after them.", "structure": {"cell": {"a": 5.06, "c": 5.54}, "sites": [["Si", "3c", 0.5, 0, 0], ["O", "6j", 0.2083, 0.4166, 0.5]], "relaxed_in": "r²SCAN", "starting_structure": "a measured one from the Crystallography Open Database"}, "values": {"filled_shells": {"Si 3p": {"electrons_per_atom": 0.9, "centre_eV": -4.65, "lower_mark_eV": -7.0, "upper_mark_eV": -1.8}, "O 2p": {"electrons_per_atom": 5.2, "centre_eV": -2.77, "lower_mark_eV": -6.9, "upper_mark_eV": -0.5}}, "shares_within_0.3_eV_of_the_valence_band_top_percent": {"O 2p": 99, "the rest": 1}, "shares_within_0.3_eV_of_the_conduction_band_bottom_percent": {"Si 3p": 6, "O 2p": 2, "the rest": 91}, "shares_of_the_highest_filled_state_percent": {"O 2p": 99, "the rest": 1}, "shares_of_the_lowest_empty_state_percent": {"O 2p": 1, "the rest": 99}}, "ground_state": {"method": "r²SCAN", "program": "our DFT code", "energy_above_hull_meV_per_atom": 10, "magnetic_order": "none"}, "notes_on_the_results": {"notes": ["The rest of the states lies in shells that aren't named, such as most elements' outer s, or in no orbital, as between the atoms. At the conduction-band bottom it is so large that the named shells are a poor description.", "The remaining notes are on the crystal's structure and ground state.", "The crystal lies 10 meV per atom above another structure of this formula, a measured one (COD 9005017) in space group P3_221."]}, "run_times": {"this_property": ["Our DFT code, r²SCAN single point with density of states (9 atoms, 180 k-points, 1,690-point k-mesh for the density of states): 9 s on 16 vCPUs (Intel Xeon)."]}}